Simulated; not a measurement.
{"formula": "YNi2Ge2", "space_group": "I4/mmm", "property": "dilute substitutional solute", "of": {"solute": "Co"}, "method": {"name": "r²SCAN supercell, relaxed in a fixed cell and corrected for its strain", "program": "dft", "known_error": "In pure non-magnetic metals, plain r²SCAN missed 22 measured heats of solution by 0.13 eV on average and up to 0.5, 32 changes of volume by 0.6 Å³ and up to 3.8, with transition metals' the worst, and 18 bindings with a vacancy by 0.07 eV and up to 0.2, and all three heats at saturation were 0.3 to 0.7 eV too high; no compound was checked."}, "notes": ["One atom of Co took the place of one of Ni or Ge or Y in a supercell of 60 atoms that repeats every 9.9 Å, and the atoms were relaxed in the fixed cell. Each of three unlike sites was calculated."], "caution": "Some of these results are doubtful; see the notes after them.", "values": {"replaces": "Ni", "heat_of_solution_from_its_element_eV": -0.25, "chemical_potential_of_the_replaced_atom_for_that_heat_from_its_element_eV": -0.61, "heat_of_solution_at_saturation_eV": -0.04, "change_of_volume_Å3_per_solute_atom": -0.1, "solute_moment_μB": 1.4}, "structure": {"cell": {"a": 4.042, "c": 9.736}, "sites": [["Y", "2a", 0, 0, 0], ["Ni", "4d", 0, 0.5, 0.25], ["Ge", "4e", 0, 0, 0.3703]], "relaxed_in": "r²SCAN", "starting_structure": "a calculated one from the Materials Project"}, "ground_state": {"method": "r²SCAN", "program": "dft", "energy_above_hull_meV_per_atom": 0, "magnetic_order": "none"}, "notes_on_the_results": {"notes": ["Its heat of solution on Ni is −0.25 eV, counted from ferromagnetic fcc Co (space group Fm-3m, lower in r²SCAN than its usual form), so dissolving it gives off heat. That is for the growth of the host that favours the solute most, with a chemical potential, counted from the element at 0 K, of −0.61 eV for Ni, in equilibrium with solid YNiGe₂ from the Materials Project. The heat would be 1.16 eV on Ge and 2.20 eV on Y, in the growth that favours each. So those differences needn't be site preferences. The Co prefers the site of Ni to that of Ge by 2.29 eV where the host is grown poorest in Ni, the site of Ni to that of Ge by 0.94 eV where it is poorest in Ge, and the site of Ni to that of Ge by 2.27 eV where it is poorest in Y. At saturation the heat on Ni is −0.04 eV, with chemical potentials, counted from the elements at 0 K, of 0.00 eV for Co and −0.40 eV for Ni, in equilibrium with solid YCo₂Ge₂ from the Materials Project. With little or no cost even then, it may dissolve far beyond the dilute limit, or form a compound that isn't listed. r²SCAN puts the magnetic metal Co too low in energy beside many of its compounds, so a heat that is counted from it may be some tenths of an eV too high, above all where the solute loses its moment.", "With the Co on Ni, relaxing moves the nearest atoms: 4 Ge by 0.01 Å outwards. The Co stays on the site, and as nearest neighbours has 4 Ge at 2.34 Å. By the cell's stress and the host's bulk modulus, each atom of Co would hardly change the crystal's volume, by −0.1 Å³. The Co has a moment of 1.35 μB. A real solute's may fluctuate or be screened, which this calculation can't show, and its size and heat depend on it. The cell has a net moment of 2.26 μB, along the solute's. The host's largest moments, up to 0.16 μB, are on 4 Ni at 2.9 Å from the solute's site.", "On Ge the Co would change the volume by −2.8 Å³, has a moment of 1.66 μB, and has 1 Ge at 2.30 Å and 4 Ni at 2.36 Å. On Y it would change the volume by −3.1 Å³, ends 1.03 Å off the site, has a moment of 1.88 μB, and has 4 Ge at 2.54 to 2.61 Å, 2 Ni at 2.63 Å and 1 Y at 3.02 Å.", "No site between the atoms was calculated. Each cell was relaxed again after the Co had been pushed 0.3 Å off its place, so that no symmetry could hold it. That lowered the cell's energy by 0.23 eV for the lone Co on Y, and the results above are for that form. A lower form may still have been missed. Zero-point motion and the entropy of vibrations are left out."]}, "run_times": {"this_property": ["Choice of a supercell: 2 s on 16 vCPUs (AMD EPYC).", "r²SCAN single point, 3 runs (5 atoms, 2,100 k-points): 44 to 49 s each on 4 vCPUs (AMD EPYC), summing to 2.4 min.", "r²SCAN single point, 8 runs (60 atoms, spin-polarised): from 2.2 min (18 k-points) to 22 min (175 k-points) on 16 vCPUs (AMD EPYC), summing to 78 min.", "r²SCAN relaxation in a fixed cell, 13 runs (60 atoms, 18 k-points): from 38 s (4 steps) to 9.1 min (spin-polarised, 8 steps) on 16 vCPUs (AMD EPYC), summing to 35 min.", "Together these used 30 vCPU-hours.", "Its runs, timed or not, include those on the perfect crystal, but not any shared ones behind its elements' energies and its competing phases."]}}